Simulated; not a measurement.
{"formula": "Cu3PS4", "space_group": "Pmn2_1", "property": "relaxed structure and ground state", "method": {"name": "BEEF-vdW", "program": "VASP 6.6.1", "in_general": "The crystal is relaxed with density functional theory in VASP, a plane-wave PAW code, using BEEF-vdW, a nonlocal van der Waals functional that was trained on molecules, solids and surfaces, with spin. DFT starts from a learned potential's guess (PET-MAD or PET-OMat) where that lies near the starting structure, and from the starting structure too where the guess goes far. A few collinear magnetic orders are tried wherever a moment survives, and the relaxation keeps the starting symmetry unless such an order lowers it. All this is at 0 K, for perfectly ordered crystals, without zero-point energy, spin–orbit coupling or a Hubbard U. VASP gives the energies, forces and stresses, and our own optimiser moves the atoms and the cell, with the stress corrected for the finite cutoff."}, "values": {"volume_Å3_per_atom": 18.05, "density_g_per_cm3": 4.02, "formation_energy_eV_per_atom": -0.269, "band_gap_eV": 1.04, "least_direct_gap_eV": 1.08, "magnetic_order": "none"}, "structure": {"cell": {"a": 7.349, "b": 6.4, "c": 6.14}, "sites": [["Cu", "2a", 0, 0.1496, 0], ["Cu", "4b", 0.2482, 0.3242, 0.4916], ["P", "2a", 0, 0.8253, 0.5027], ["S", "2a", 0, 0.1321, 0.6211], ["S", "2a", 0, 0.8206, 0.1615], ["S", "4b", 0.2346, 0.6693, 0.6166]], "relaxed_in": "BEEF-vdW", "starting_structure": "a measured one from the Crystallography Open Database", "before_relaxation": {"space_group": "Pmn2_1", "cell": {"a": 7.282, "b": 6.339, "c": 6.075}, "sites": [["Cu", "2a", 0, 0.1475, 0], ["Cu", "4b", 0.2456, 0.3216, 0.489], ["P", "2a", 0, 0.8234, 0.5016], ["S", "2a", 0, 0.1281, 0.6193], ["S", "2a", 0, 0.8175, 0.1601], ["S", "4b", 0.233, 0.668, 0.6119]]}}, "measured": ["Measured at an unlisted temperature: a = 7.282 Å, b = 6.339 Å and c = 6.075 Å (Zeitschrift für Kristallographie 217, 51, 2002; COD 8104123). The relaxed volume is 3.0% larger. In the measured cell, the relaxed fractional coordinates put every atom within 0.03 Å of its measured place."], "notes_on_the_results": {"notes": ["Relaxed Cu₃PS₄: space group Pmn2_1, 16 atoms in the primitive cell, 18.05 Å³ per atom, 4.02 g/cm³", "Neighbours: Cu1 has 4 S (2 at 2.33 and 2 at 2.38 Å) [CuS₄ tetrahedron]. Cu2 has 4 S (1 at 2.31, 1 at 2.32 and 2 at 2.34 Å) [CuS₄ tetrahedron, angles 105 to 114°]. P has 4 S (1 at 2.09, 1 at 2.10 and 2 at 2.11 Å). S1 has 1 P at 2.09 Å and 3 Cu (1 at 2.33 and 2 at 2.34 Å). S2 has 1 P at 2.10 Å and 3 Cu (2 at 2.32 and 1 at 2.33 Å). S3 has 1 P at 2.11 Å and 3 Cu (1 at 2.31, 1 at 2.34 and 1 at 2.38 Å). The shortest Cu–Cu distance is 3.55 Å.", "Formation energy: −0.269 eV per atom, from fcc Cu (space group Fm-3m), black P (space group Cmce; measured enthalpies usually start from red P or else from white P, which lies higher) and orthorhombic S₈ (space group Fddd).", "Magnetism: no moments survive from a start with parallel spins.", "Band gap (BEEF-vdW): 1.04 eV, indirect, from the zone-boundary point k = (0, 0.5, 0) to Γ. The least direct gap is 1.08 eV, at Γ. Here k is in the reciprocal axes of the conventional cell."]}, "run_times": {"this_calculation": ["VASP, BEEF-vdW single point, 2 runs (16 atoms): 40 s (3×3×3 k-mesh, spin-polarised, light settings) and 2.1 min (72 k-points) on 32 vCPUs (AMD EPYC).", "The learned potential PET-OMat, finite-difference Hessian to precondition DFT's relaxation (16 atoms): 9 s on 4 vCPUs (AMD EPYC).", "VASP, BEEF-vdW relaxation (16 atoms, 36 k-points, 4 steps): 2.2 min on 32 vCPUs (Intel Xeon).", "VASP, BEEF-vdW single point with band energies (16 atoms, 36 k-points, bands at 87 k-points): 2.6 min on 32 vCPUs (AMD EPYC).", "Together these used 4.0 vCPU-hours."]}}